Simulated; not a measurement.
{"material": "amorphous Si₅₆B₂₅P₁₀Li₉ oxide", "nominal_atomic_percent": {"B": 8.96, "Li": 3.23, "O": 64.16, "P": 3.58, "Si": 20.07}, "how_its_cells_were_made": "The learned potential PET-MAD-S 1.6 cooled 6 melts of about 101 atoms (starting temperature 4100 to 4400 K) at 110 to 120 K/ps, with its pressure corrected to DFT's, to 45% of their starting temperature, and then to 300 K in a few ps. VASP, in r²SCAN+rVV10 without spin, then relaxed each glass's atoms and volume at 0 K. Springs kept the hot anions from pairing. So fast a quench leaves more disorder than a real glass has, and the composition may really crystallise or unmix.", "cell": "Number 2 of 6. One cell's values scatter about the glass's.", "atoms_in_the_cell": {"B": 9, "Li": 4, "O": 63, "P": 3, "Si": 20}, "structure": {"method": "A learned potential's quench, last relaxed in r²SCAN+rVV10 by our DFT code.", "cubic_cell_side_angstrom": 10.924, "positions_angstrom": {"B": [[3.73, 2.66, 5.71], [9.58, 7.71, 8.32], [0.41, 10.7, 6.41], [8.75, 7.99, 1.96], [9.03, 5.68, 9.39], [4.21, 6.18, 5.06], [0.09, 0.89, 0.63], [9.89, 7.62, 10.74], [2.04, 6.43, 8.37]], "Li": [[8.58, 4.67, 0.74], [9.74, 6.34, 4.39], [10.79, 3.64, 3.35], [6.65, 6.31, 6.45]], "O": [[3.63, 9.27, 7.1], [8.01, 9.51, 5.49], [1.97, 4.06, 0.09], [3.03, 5.77, 4.56], [9.83, 7.5, 2.69], [1.53, 6.64, 2.51], [6.59, 0.14, 9.96], [1.13, 7.61, 4.9], [1.33, 3.1, 8.63], [6.93, 4.39, 7.03], [7.88, 1.93, 0.43], [0.27, 7.71, 0.45], [9.47, 2.46, 4.83], [10.0, 0.8, 1.49], [8.83, 8.22, 0.64], [5.11, 2.64, 6.08], [10.54, 0.85, 6.69], [9.23, 6.36, 8.22], [6.62, 10.78, 7.41], [5.4, 9.96, 5.25], [8.33, 6.99, 5.36], [7.54, 8.21, 2.62], [6.15, 0.13, 1.61], [1.79, 1.51, 3.17], [1.01, 10.83, 0.41], [0.34, 5.18, 4.29], [3.63, 10.56, 0.9], [9.16, 2.95, 7.38], [2.73, 1.6, 10.3], [1.15, 10.2, 7.44], [2.7, 9.89, 9.48], [4.15, 5.47, 0.73], [1.55, 5.47, 7.54], [4.5, 7.49, 5.35], [5.24, 2.07, 0.19], [0.95, 9.14, 2.76], [4.2, 0.73, 3.25], [6.96, 7.97, 7.18], [0.52, 3.32, 6.23], [7.0, 2.3, 8.6], [7.98, 1.61, 2.9], [4.67, 1.28, 8.62], [9.94, 8.28, 9.46], [0.43, 10.18, 5.15], [0.19, 2.05, 10.78], [2.92, 9.48, 4.55], [3.06, 3.52, 6.62], [5.24, 5.3, 5.4], [9.46, 6.14, 10.58], [7.23, 1.03, 5.26], [3.63, 3.04, 4.19], [1.78, 7.74, 8.12], [4.05, 3.79, 9.56], [7.07, 3.54, 4.55], [2.81, 6.13, 9.48], [4.95, 9.06, 2.59], [6.62, 4.89, 0.86], [3.09, 1.3, 5.48], [9.46, 8.45, 7.14], [5.86, 7.36, 0.61], [5.51, 6.4, 2.66], [8.34, 4.48, 9.34], [9.57, 3.49, 1.86]], "P": [[5.59, 5.89, 1.15], [8.15, 8.15, 6.29], [3.05, 1.62, 3.93]], "Si": [[1.35, 9.12, 4.34], [6.78, 10.54, 5.83], [6.54, 1.07, 0.36], [1.51, 6.2, 4.11], [4.1, 9.05, 5.57], [1.44, 2.79, 10.17], [6.01, 3.91, 5.72], [4.69, 10.61, 2.13], [8.94, 2.06, 1.68], [0.45, 7.75, 2.03], [6.27, 0.86, 8.56], [10.17, 2.36, 6.29], [7.92, 2.17, 4.38], [6.03, 7.95, 2.19], [7.86, 3.55, 8.09], [2.31, 9.26, 8.03], [1.64, 3.87, 7.21], [3.24, 4.92, 10.43], [2.49, 10.81, 10.75], [4.28, 2.23, 9.85]]}}, "density": {"method": "The volume that VASP's r²SCAN+rVV10 gave after the learned potential's quench.", "known_error": "It was 4% from the measured density (root mean square) in 45 oxide glasses and dense films.", "g_per_cm3": 2.28}, "thermal_conductivity": {"method": "Calculated by the harmonic theory of Allen and Feldman, in r²SCAN+rVV10 without spin, by our plane-wave PAW DFT code. That relaxed the cell's atoms again at its volume, to 0.003 eV/Å, and found its force constants by perturbation theory, at 500 eV and Γ. They were interpolated to 4×4×4 wavevectors, with the long-ranged forces of the Born charges. A mode's diffusivity sums its couplings to the others by the heat flux, and we gave that sum's delta function a Gaussian's standard deviation of 1.6 meV, which is four spacings of the lower half of the modes. The modes have Bose–Einstein statistics, and the structure is frozen at every temperature. Anharmonicity, the long free paths of sound waves, any electrons' heat and a film's interfaces are left out.", "known_error": "It usually reads low, and it failed its check on films. For about 55 bulk oxide glasses at room temperature, it gave a median 0.8 of the measured value, and 0.65 to 1.1 for eight in ten. About a quarter of those were measured as diffusivities, which we multiplied by our own heat capacities. For 19 oxide and nitride films the median was 0.8 too, but that range was 0.5 to 1.6, and it predicted the changes between one laboratory's films no better than assuming none. In–Zn and In–Ga–Zn oxides read 0.45 to 0.75, and no oxide of Hf or Zr could be checked. Other temperatures are nearly unchecked, and the cold values can be much lower still, as Si₃N₄'s was at 100 K.", "cautions": ["Some of these results are doubtful; see the notes after them."], "at_300_k_w_per_m_k": 0.787, "along_x_y_and_z_at_300_k_w_per_m_k": [0.826, 0.778, 0.756], "by_temperature_w_per_m_k": {"100 K": 0.406, "150 K": 0.549, "200 K": 0.652, "250 K": 0.728, "300 K": 0.787, "400 K": 0.869, "500 K": 0.923, "600 K": 0.959}, "notes_on_the_results": {"cautions": ["In this cell, some interpolated modes away from Γ are imaginary, and are left out."]}}, "dielectric_response": {"method": "Perturbation theory in r²SCAN+rVV10 by our DFT code, on a shifted 2×2×2 mesh, with the ions' part from the harmonic modes at Γ. One soft mode can dominate that part in a cell.", "known_error": "These weren't themselves checked against measurements. In 356 oxide cells both constants were a median 2% above those of a method in VASP, whose static constant erred by about 25% against measured oxides. That one was 1.6 to 1.8 times too high for five of nine films with much La or Zr, and only 0.4 to 0.6 of the four highest measured constants, those of Nb₂O₅, SrTa₂O₆, LaLuO₃ and a bismuth borate.", "electronic_dielectric_constant": 2.25, "static_dielectric_constant": 4.76, "mean_born_charges_e": {"B": 2.27, "Li": 1.05, "O": -1.56, "P": 3.08, "Si": 3.23}}, "run_times": ["r²SCAN+rVV10 relaxation, perturbation theory with a field and Allen–Feldman sums in our DFT code (99 atoms): 375 s on 16 vCPUs (AMD EPYC)."]}